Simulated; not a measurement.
{"formula": "SrIn2Se4", "space_group": "Cccm", "property": "large polarons", "method": {"name": "r²SCAN+rVV10, by Fröhlich's model and Feynman's solution of it, from the band masses, the Born charges and the vibrations at Γ, with the response to a field in r²SCAN", "program": "dft", "known_error": "In our tests on six simple semiconductors and halides, the electrons' coupling lay within 20% of the value that follows from measurements in five (listed by Devreese, arXiv:cond-mat/0004497) and was half of it in CuCl (whose measured phonon we took from memory), and holes, edges of d or f bands and compounds of Pb, Bi or Po weren't tested."}, "notes": ["Spin–orbit coupling is left out. Where an edge is made of the levels of In or Se, other than s levels, it can change that carrier's mass severalfold, and the other values change with the mass.", "Masses are in electron masses, at the polar phonons' energy from each band edge, and α is the Fröhlich coupling. The model leaves out short-range forces, which can trap a carrier whatever its α.", "Here k is in the reciprocal vectors of the cell that is given.", "The remaining notes are on the crystal's structure and ground state.", "The gap in r²SCAN+rVV10 is typically 20 to 30% too narrow, by our tests."], "caution": "Some of these results are doubtful; see the notes after them.", "structure": {"cell": {"a": 6.765, "b": 10.898, "c": 11.023}, "sites": [["Sr", "4a", 0, 0, 0.25], ["In", "8l", 0.003, 0.2725, 0], ["Se", "8k", 0.25, 0.25, 0.1805], ["Se", "8l", 0.2209, 0.9293, 0]], "relaxed_in": "r²SCAN+rVV10", "starting_structure": "a calculated one from the Alexandria database"}, "values": {"electron_frohlich_coupling": null, "electron_polaron_binding_meV": null, "electron_polaron_mass_m_e": null, "hole_frohlich_coupling": null, "hole_polaron_binding_meV": null, "hole_polaron_mass_m_e": null, "mean_longitudinal_polar_phonon_meV": 24}, "ground_state": {"method": "r²SCAN+rVV10", "program": "dft", "energy_above_hull_meV_per_atom": 9, "magnetic_order": "none"}, "notes_on_the_results": {"notes": ["ε∞ is 6.13 and ε₀ is 10.8, and 1/ε∞ − 1/ε₀, as a mean over directions, is 0.0707. The longitudinal polar modes that screen most lie between 16 and 30 meV.", "Electrons, at Γ: the conductivity mass is 0.23, and α uses ⟨√m⟩² = 0.24. Summed over the polar modes, α is 0.85, and with a mean phonon of 23 meV the length √(ħ/2mω) is 26.1 Å. The polaron is bound by 20.2 meV, and its mass is 0.27. None of these numbers for the electrons counts as a value, since in r²SCAN+rVV10 another valley at a point near k = (0.51, 0, 0), or a flat stretch of the band, lies within 0.05 eV of their edge, and the model leaves that out.", "Holes, at a point near k = (0, 0, 0.39): the conductivity mass is 0.69, and α uses ⟨√m⟩² = 0.81. Summed over the polar modes, α is 1.52, and with a mean phonon of 24 meV the length √(ħ/2mω) is 14.1 Å. The polaron is bound by 36.8 meV, and its mass is 0.97. With the band's anisotropy, the coupling is taken to add to the polaron's mass as α = 1.78 would in a round band. By direction and band, the masses run from about 0.39 to 2.2 or more, so one mass stands for them only roughly. None of these numbers for the holes counts as a value, since in r²SCAN+rVV10 another valley at a point near k = (0, 0.4, 0), or a flat stretch of the band, lies within 0.05 eV of their edge, and the model leaves that out.", "The remaining notes are on the crystal's structure and ground state.", "The crystal lies 9 meV per atom above another structure of this formula, one from the Materials Project in space group Fddd."]}, "run_times": {"this_property": ["r²SCAN+rVV10 finite-difference Γ-point phonons with their ground state (14 atoms, 48 k-points): 2.8 min on 16 vCPUs (Intel Xeon).", "r²SCAN DFPT permittivity and Born charges with their ground state (14 atoms, 48 k-points, further k-points of its own for the field's response): 27 s on 16 vCPUs (AMD EPYC).", "r²SCAN+rVV10 single point with band energies, 2 runs (14 atoms, 24 k-points): 19 s (bands at 56 k-points) and 31 s (bands at 106 k-points) on 16 vCPUs (Intel Xeon).", "r²SCAN+rVV10 single point with band energies, 7 runs (14 atoms, 24 k-points): from 14 s (bands at 1 k-point) to 22 s (bands at 7 k-points) on 4 vCPUs (Intel Xeon), summing to 2.2 min.", "Together these used 74 vCPU-minutes."]}}